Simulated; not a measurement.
{"property": "how strain changes a hop's barrier", "host": "fluorite-type CoSi2", "formula": "CoSi2", "defect": "Zn on a site of Co paired with a vacancy of Co", "symbol": "Zn_Co–v_Co", "method": "Plane-wave PAW DFT, in a supercell of 96 sites with 5×5×5 k-points, Methfessel–Paxton smearing of 0.2 eV and the defect's own symmetry, at 0 K and without vibrations, dispersion or spin–orbit coupling. The starts are the lowest form and the highest saddle of the lowest path for long-range travel that a search with elastic bands had found in r²SCAN, without strain and with an older build. That path keeps the vacancy within 5.2 Å of the guest. PBEsol relaxed the atoms to 0.005 eV/Å without strain, and to 0.01 at each strain of the series. The saddle, to twice those forces, came from a minimum-mode search on 2×2×2 k-points that tested its curvature and order once but not its ends, and was mostly followed by relaxations across that mode and our own Newton steps along it. r²SCAN and RPBE each moved the atoms again, without strain. Each method has its own lattice and elastic constants, and its cutoff's middle is 390 eV in PBEsol, 570 eV in r²SCAN and 390 eV in RPBE. Each relaxed cell was searched for lower electronic states of that symmetry. A strained one starts from the unstrained structure and magnetic order, so another form may come lower under strain. Dipoles come from the stress less the perfect supercell's, averaged over the defect's own symmetry.", "known_error": "This kind missed its check against measurements. The main methods missed five measured migration volumes, all small and four of them in metals, by 93% of their mean size on average, and one in its sign. PBEsol came within 15% on average of ten activation volumes of diffusion in Cu, Ag, Au and Al, but those are mostly the vacancy's formation. Five interstitials' anisotropies at rest in bcc metals came within 4% on average, though four were measured only as one range. No compound or saddle's anisotropy was checked. The k-mesh suits the barrier and the migration volume, in which its error mostly cancels, but is coarse for each state's own relaxation volume and dipole. ", "definitions": "Strain and stress are positive in tension. The conventional cell's a lies along x and its b in the plane of x and y, and tensors are listed as xx, yy, zz, yz, xz and xy. The elastic dipole is minus the formation energy's slope in the strain, with the atoms' chemical potentials fixed. The relaxation volume is that energy's slope in the pressure, where 1 Å³ is 6.24 meV/GPa. It's the crystal's change of volume at a fixed number of sites. An atom's listed neighbours are only its nearest, and may leave out bonds that are over about a tenth longer. So these volumes and the series leave out the new site that a vacancy's atom may take elsewhere, which its formation volume and enthalpy would include. The barrier is the saddle's energy over the lowest form's, which needn't lie beside it, and leaves out the defect's formation. The migration dipole is the saddle's less the mean over the lowest form's orientations, and a positive migration volume means that pressure raises the barrier. Under biaxial strain the crystal is a film on the named plane with a free face, and under uniaxial stress a bar along the named direction with free sides, both by linear elasticity. Slopes are for the printed orientation under each equivalent plane or direction. The series takes at each sign the one that lowers the energy most, as if the defect could turn, and does so for the form and the saddle separately, so it gives the easiest copy of this hop, which needn't be enough for long-range travel. The barrier's slopes hold only while a strain splits the lowest form's orientations by less than kT.", "notes": [], "host_crystal": {"space_group": "Fm-3m", "a_b_c_Å": {"PBEsol": [5.312, 5.312, 5.312], "r²SCAN": [5.315, 5.315, 5.315], "RPBE": [5.391, 5.391, 5.391]}, "volume_per_atom_Å3": {"PBEsol": 12.49, "r²SCAN": 12.51, "RPBE": 13.05}, "bulk_modulus_GPa": {"PBEsol": 194, "r²SCAN": 197, "RPBE": 171}, "elastic_constants_in_PBEsol_GPa": {"C11": 263, "C12": 160, "C44": 96}}, "lowest_form": {"structure_in_PBEsol": {"point_group_within_0.04_Å": "mm2", "in_words": "One Zn has 8 Si at 2.43 to 2.45 Å, and lies on a site of Co, which in the perfect crystal has 8 neighbours at a mean 2.30 Å. A site of Co, which in the perfect crystal has 8 neighbours at a mean 2.30 Å, is empty, with 2 Si at 2.09 Å and 6 Si at 2.25 to 2.29 Å from its middle.", "nearest_atoms_Å": ["Zn 1.33 -1.33 0.00", "Si -0.15 0.15 -1.27", "Si -0.15 0.15 1.27", "Si -2.63 2.63 1.31", "Si -2.63 2.63 -1.31", "Si -2.68 0.03 1.32", "Si -0.03 2.68 1.32", "Si -0.03 2.68 -1.32", "Si -2.68 0.03 -1.32", "Si 2.75 0.06 1.40", "Si -0.06 -2.75 -1.40", "Si 2.75 0.06 -1.40", "Si -0.06 -2.75 1.40", "Si 2.73 -2.73 1.43", "Si 2.73 -2.73 -1.43"]}, "Bader_charges_and_volumes_in_PBEsol": "Zn -0.45 e and 13.7 Å³; the perfect host's Co -1.17 e and 13.5 Å³; the perfect host's Si +0.58 e and 12.0 Å³", "elastic_dipole_eV": {"PBEsol": [3.4, 3.4, 1.2, 0.0, 0.0, -0.2], "r²SCAN": [4.0, 4.0, 1.9, 0.0, 0.0, -0.2], "RPBE": [3.7, 3.7, 1.4, 0.0, 0.0, -0.3]}, "relaxation_volume_Å3": {"PBEsol": 2.2, "r²SCAN": 2.7, "RPBE": 2.8}}, "hop": {"largest_moves_between_its_ends": "Co by (-2.6, 0.0, 0.0) Å", "barrier_eV": {"PBEsol": 2.88, "r²SCAN": 3.01, "RPBE": 2.64}, "migration_dipole_eV": {"PBEsol": [4.7, 7.2, 10.5, 0.7, -1.9, 0.3], "r²SCAN": [6.1, 7.8, 10.7, 0.6, -1.8, 0.1], "RPBE": [5.2, 7.1, 9.8, 0.5, -1.7, 0.2]}, "migration_volume_Å3": {"PBEsol": 6.2, "r²SCAN": 6.7, "RPBE": 6.9}, "slopes_of_the_barrier": {"meV_per_%_of_biaxial_strain": {"(0 0 1)": {"PBEsol": 9, "r²SCAN": -11, "RPBE": -1}, "(0 1 0)": {"PBEsol": -65, "r²SCAN": -74, "RPBE": -61}, "(1 0 0)": {"PBEsol": -119, "r²SCAN": -111, "RPBE": -104}}, "meV_per_%_of_strain_under_uniaxial_stress": {"[1 0 0]": {"PBEsol": 20, "r²SCAN": 8, "RPBE": 13}, "[0 1 0]": {"PBEsol": -14, "r²SCAN": -15, "RPBE": -13}, "[0 0 1]": {"PBEsol": -60, "r²SCAN": -54, "RPBE": -51}}}, "classical_rates_with_an_assumed_prefactor_of_1e13_per_s": {"at_400_°C": {"log10_of_hops_per_s": {"PBEsol": -8.6, "r²SCAN": -9.6, "RPBE": -6.7}, "factor_at_1_GPa_of_pressure": {"PBEsol": 0.52, "r²SCAN": 0.49, "RPBE": 0.48}, "range_of_the_methods_in_decades": 2.8}}}, "agreement_of_the_methods": "Each of the defect's volumes and slopes has 3 methods. Of the 9 that aren't close to zero, they differ on the sign of 1 (the biaxial slope for the barrier on (0 0 1)), and their range is a median 16% of the largest size.", "series_in_PBEsol": {"hydrostatic_pressure": {"volume_change_%": [-1.5, 0.0, 1.5], "pressure_GPa": [3.02, 0.0, -2.81], "lowest_form": {"mean_distance_from_Zn_to_its_8_nearest_Si_Å": [2.421, 2.437, 2.454], "mean_distance_from_an_empty_site_of_Co_to_its_neighbours_Å": [2.215, 2.232, 2.251]}, "barrier_eV": [2.991, 2.88, 2.767]}, "biaxial_strain_on_(0 0 1)_unless_another_is_named": {"strain_%": [-2.0, -1.0, 0.0, 1.0, 2.0], "stress_GPa": [-4.57, -2.27, 0.0, 2.28, 4.63], "volume_change_per_unit_strain": 0.78, "lowest_form": {"plane": ["(0 1 0)", "(0 1 0)", null, "(0 0 1)", "(0 0 1)"], "mean_distance_from_Zn_to_its_8_nearest_Si_Å": [2.426, 2.431, 2.437, 2.449, 2.462], "mean_distance_from_an_empty_site_of_Co_to_its_neighbours_Å": [2.213, 2.222, 2.232, 2.239, 2.247]}, "barrier_eV": [2.922, 2.893, 2.88, 2.81, 2.766]}, "uniaxial_stress_along_[1 0 0]_unless_another_is_named": {"strain_%": [-1.0, 0.0, 1.0], "stress_GPa": [-1.47, 0.0, 1.36], "volume_change_per_unit_strain": 0.24, "lowest_form": {"direction": ["[0 0 1]", null, "[1 0 0]"], "mean_distance_from_Zn_to_its_8_nearest_Si_Å": [2.436, 2.437, 2.441], "mean_distance_from_an_empty_site_of_Co_to_its_neighbours_Å": [2.228, 2.232, 2.234]}, "barrier_eV": [2.884, 2.88, 2.835]}}, "run_times": ["PBEsol relaxation and search for lower states of the perfect supercell, in the DFT code (96 atoms): 67 s on 16 vCPUs (AMD EPYC).", "PBEsol relaxation and search for lower states, in the DFT code (95 atoms): 540 s on 16 vCPUs (Intel Xeon).", "PBEsol relaxations and searches for lower states under strain of the perfect supercell, in the DFT code, 6 runs (96 atoms): 113 to 405 s each on 16 vCPUs (AMD EPYC).", "PBEsol relaxations and searches for lower states under strain, in the DFT code, 3 runs (95 atoms): 572 to 1,355 s each on 16 vCPUs (AMD EPYC, Intel Xeon).", "PBEsol saddle search, in the DFT code (95 atoms): 235 s on 16 vCPUs (Intel Xeon).", "PBEsol saddle search and search for lower states, in the DFT code, in which at least one calculation stopped for want of memory (95 atoms): 888 s on 16 vCPUs (Intel Xeon).", "PBEsol saddle search and search for lower states, in the DFT code (95 atoms): 287 s on 32 vCPUs (AMD EPYC).", "PBEsol saddle searches and searches for lower states under strain, in the DFT code, in which at least one calculation stopped for want of memory, 3 runs (95 atoms): 587 to 868 s each on 16 vCPUs (AMD EPYC, Intel Xeon).", "PBEsol saddle searches and searches for lower states under strain, in the DFT code, 3 runs (95 atoms): 494 to 1,719 s each on 32 vCPUs (AMD EPYC).", "r²SCAN relaxation and search for lower states of the perfect supercell, in the DFT code (96 atoms): 124 s on 16 vCPUs (AMD EPYC).", "r²SCAN relaxation and search for lower states, in the DFT code (95 atoms): 1,212 s on 16 vCPUs (Intel Xeon).", "r²SCAN saddle search and search for lower states, in the DFT code, in which at least one calculation stopped for want of memory (95 atoms): 584 s on 16 vCPUs (Intel Xeon).", "r²SCAN saddle search and search for lower states, in the DFT code (95 atoms): 795 s on 32 vCPUs (AMD EPYC).", "RPBE relaxation and search for lower states of the perfect supercell, in the DFT code (96 atoms): 47 s on 16 vCPUs (AMD EPYC).", "RPBE relaxation and search for lower states, in the DFT code (95 atoms): 287 s on 16 vCPUs (Intel Xeon).", "RPBE saddle search and search for lower states, in the DFT code, in which at least one calculation stopped for want of memory (95 atoms): 650 s on 16 vCPUs (AMD EPYC).", "RPBE saddle search and search for lower states, in the DFT code (95 atoms): 502 s on 32 vCPUs (AMD EPYC)."]}